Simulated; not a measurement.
{"formula": "Sr3Mn2O6", "space_group": "R-3c", "property": "band gap", "method": {"name": "HSE06, without phonons or spin–orbit coupling", "program": "dft", "known_error": "In our tests on 44 magnetic insulators of 3d metals, HSE06 missed the measured gap, mostly an edge of absorption, by 0.7 eV on average, and was usually too wide."}, "notes": ["The least direct gap is taken within one spin.", "HSE06's band edges were sought on its k-mesh, at points where the ground state's bands lie at or near their edges, and where its own levels pointed to a narrower gap. So a place that symmetry doesn't fix is usually taken from those bands, and is only rough.", "Excitations within a partly filled d shell can absorb light far below this gap.", "Coordinates of k are in the reciprocal axes of the conventional cell.", "The remaining notes are on the crystal's structure and ground state.", "r²SCAN+U can choose the wrong magnetic order, or give one to a crystal that really has none."], "caution": "The crystal's structure or ground state is in some doubt; see the notes after the results.", "values": {"band_gap_eV": 2.97, "gap_type": "between opposite spins", "valence_top_at": "near k = (0.14, 0.05, 0.92)", "conduction_bottom_at": "near k = (0.33, 0, 0.58)", "least_direct_gap_eV": 3.31, "least_direct_gap_at": "zone-boundary point k = (0.5, 0.5, 0)", "sizes_of_the_largest_moments_within_atomic_spheres_μB": {"Mn": 4.21}}, "structure": {"cell": {"a": 9.598, "c": 10.99}, "sites": [["Sr", "18e", 0.3626, 0, 0.25], ["Mn", "6a", 0, 0, 0.25], ["Mn", "6b", 0, 0, 0], ["O", "36f", 0.0198, 0.1696, 0.394]], "relaxed_in": "r²SCAN+U (U = 1.7 eV on Mn)", "starting_structure": "a guess, made by putting other elements into another crystal's structure, and relaxing or resizing it with learned potentials"}, "ground_state": {"method": "r²SCAN+U", "program": "dft", "energy_above_hull_meV_per_atom": 4, "band_gap_eV": 1.91, "magnetic_order": "ferrimagnetic", "kind_of_order_is_decided_in_this_method": false}, "notes_on_the_results": {"notes": ["The valence top is in the majority spin, and the conduction bottom in the other.", "At their nearest, the two edges' k-points lie 0.23 Å⁻¹ apart.", "The remaining notes are on the crystal's structure and ground state.", "The magnetic order is undecided, since the lowest states are too close to rank with confidence."]}, "run_times": {"this_property": ["HSE06 single point with band energies (22 atoms, 32 k-points, bands at 2 k-points, spin-polarised): 70 s on 16 vCPUs (AMD EPYC)."]}}